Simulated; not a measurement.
{"series": "Core levels after adsorption of SiH(NMe2)3 on bare oxides", "what_changes": "the oxide", "about": "These values are gathered from the members' own records, and the series may have further members that aren't given here. A pair of members is compared in the methods that have both. The methods disagree on it if two put it in opposite orders, each by more than any stated margin, and it's otherwise too close to tell if one is within that margin. Signs are counted likewise. A percentage is null where the mean size is within the margin. Agreement between methods doesn't show that they're right.", "quantities": [{"quantity": "Si 2p3/2 binding energy from the clean face's vacuum level, in eV", "methods_and_checks": ["Plane-wave PAW DFT in VASP 6.6.1, as the difference of total energies with and without a core hole, corrected on a surface for the hole's periodic images. Each functional takes the same structure, which r²SCAN+rVV10 in our DFT code relaxed, mostly from a learned potential's proposal. Each element's binding energies are tied to one measured line, so the functionals' agreement on their size shows little, and it's their changes between members that test them. The runs have a frozen core, and on our test molecules r²SCAN's 2p shifts of Al, Si, P and S were on average 6 to 7% larger than all-electron PySCF's, by up to 0.6 eV, and some metals' were off by as large a share or more. A small shift whose initial- and final-state parts nearly cancel can be off by a larger one. A member with unlike atoms of an element gives the sort that its note names. Unless the quantity names an element, that atom can be of another element from one member to the next, as the one that binds comes first. Outside metals each face has its own zero, its vacuum level, so a change of binding energy between faces includes that of their potentials, and spectra wouldn't show it as it stands. Members can differ in their site and coverage, and their own records have the known errors."], "members": [{"member": "bare α-Al₂O₃(0001)", "note": "2p3/2 of Si in SiH(NMe2)3, bonded to H and 3 N; its sort is unchecked against measurements", "r²SCAN": 107.97, "HSE06": 108.07, "PBEsol": 107.86}, {"member": "bare anatase TiO₂(101)", "note": "2p3/2 of Si in SiH(NMe2)3, bonded to H and 3 N; its sort is unchecked against measurements", "r²SCAN": 107.24, "HSE06": 107.34, "PBEsol": 107.11}, {"member": "bare monoclinic ZrO₂(-111)", "note": "2p3/2 of Si in SiH(NMe2)3, bonded to H and 3 N, and to O of the surface; its sort is unchecked against measurements", "r²SCAN": 105.94, "HSE06": 106.02, "PBEsol": 105.84}, {"member": "bare monoclinic HfO₂(-111)", "note": "2p3/2 of Si in SiH(NMe2)3, bonded to H and 3 N, and to O of the surface; its sort is unchecked against measurements", "r²SCAN": 106.94, "HSE06": 107.05, "PBEsol": 106.78}], "agreement": {"all methods": {"on_each_member's_sign": {"agree": 4, "disagree": 0}, "on_each_pair's_order": {"agree": 6, "disagree": 0}}, "HSE06 against r²SCAN": {"on_each_member's_sign": {"agree": 4, "disagree": 0}, "on_each_pair's_order": {"agree": 6, "disagree": 0}, "mean_difference": 0.0975, "mean_absolute_difference_in_changes_between_members_as_percent_of_their_mean_size": 1.4}, "PBEsol against r²SCAN": {"on_each_member's_sign": {"agree": 4, "disagree": 0}, "on_each_pair's_order": {"agree": 6, "disagree": 0}, "mean_difference": -0.125, "mean_absolute_difference_in_changes_between_members_as_percent_of_their_mean_size": 3.1}}}, {"quantity": "shift from free SiH(NMe2)3's Si bonded to H and 3 N, in eV", "methods_and_checks": ["Plane-wave PAW DFT in VASP 6.6.1, as the difference of total energies with and without a core hole, corrected on a surface for the hole's periodic images. Each functional takes the same structure, which r²SCAN+rVV10 in our DFT code relaxed, mostly from a learned potential's proposal. Each element's binding energies are tied to one measured line, so the functionals' agreement on their size shows little, and it's their changes between members that test them. The runs have a frozen core, and on our test molecules r²SCAN's 2p shifts of Al, Si, P and S were on average 6 to 7% larger than all-electron PySCF's, by up to 0.6 eV, and some metals' were off by as large a share or more. A small shift whose initial- and final-state parts nearly cancel can be off by a larger one. A member with unlike atoms of an element gives the sort that its note names. Unless the quantity names an element, that atom can be of another element from one member to the next, as the one that binds comes first. Outside metals each face has its own zero, its vacuum level, so a change of binding energy between faces includes that of their potentials, and spectra wouldn't show it as it stands. Members can differ in their site and coverage, and their own records have the known errors."], "members": [{"member": "bare α-Al₂O₃(0001)", "note": "2p3/2 of Si in SiH(NMe2)3, bonded to H and 3 N; counted from free SiH(NMe2)3's Si bonded to H and 3 N; its sort is unchecked against measurements", "r²SCAN": 1.81, "HSE06": 1.86, "PBEsol": 1.78}, {"member": "bare anatase TiO₂(101)", "note": "2p3/2 of Si in SiH(NMe2)3, bonded to H and 3 N; counted from free SiH(NMe2)3's Si bonded to H and 3 N; its sort is unchecked against measurements", "r²SCAN": 1.08, "HSE06": 1.13, "PBEsol": 1.03}, {"member": "bare monoclinic ZrO₂(-111)", "note": "2p3/2 of Si in SiH(NMe2)3, bonded to H and 3 N, and to O of the surface; counted from free SiH(NMe2)3's Si bonded to H and 3 N; its sort is unchecked against measurements", "r²SCAN": -0.22, "HSE06": -0.19, "PBEsol": -0.25}, {"member": "bare monoclinic HfO₂(-111)", "note": "2p3/2 of Si in SiH(NMe2)3, bonded to H and 3 N, and to O of the surface; counted from free SiH(NMe2)3's Si bonded to H and 3 N; its sort is unchecked against measurements", "r²SCAN": 0.78, "HSE06": 0.84, "PBEsol": 0.7}], "agreement": {"all methods": {"on_each_member's_sign": {"agree": 4, "disagree": 0}, "on_each_pair's_order": {"agree": 6, "disagree": 0}}, "HSE06 against r²SCAN": {"on_each_member's_sign": {"agree": 4, "disagree": 0}, "on_each_pair's_order": {"agree": 6, "disagree": 0}, "mean_difference": 0.0475, "mean_absolute_difference_as_percent_of_the_mean_size": 4.9, "mean_absolute_difference_in_changes_between_members_as_percent_of_their_mean_size": 1.4}, "PBEsol against r²SCAN": {"on_each_member's_sign": {"agree": 4, "disagree": 0}, "on_each_pair's_order": {"agree": 6, "disagree": 0}, "mean_difference": -0.0475, "mean_absolute_difference_as_percent_of_the_mean_size": 4.9, "mean_absolute_difference_in_changes_between_members_as_percent_of_their_mean_size": 2.7}}}, {"quantity": "N 1s binding energy from the clean face's vacuum level, in eV", "methods_and_checks": ["Plane-wave PAW DFT in VASP 6.6.1, as the difference of total energies with and without a core hole, corrected on a surface for the hole's periodic images. Each functional takes the same structure, which r²SCAN+rVV10 in our DFT code relaxed, mostly from a learned potential's proposal. Each element's binding energies are tied to one measured line, so the functionals' agreement on their size shows little, and it's their changes between members that test them. The runs have a frozen core, and on our test molecules r²SCAN's 2p shifts of Al, Si, P and S were on average 6 to 7% larger than all-electron PySCF's, by up to 0.6 eV, and some metals' were off by as large a share or more. A small shift whose initial- and final-state parts nearly cancel can be off by a larger one. A member with unlike atoms of an element gives the sort that its note names. Unless the quantity names an element, that atom can be of another element from one member to the next, as the one that binds comes first. Outside metals each face has its own zero, its vacuum level, so a change of binding energy between faces includes that of their potentials, and spectra wouldn't show it as it stands. Members can differ in their site and coverage, and their own records have the known errors."], "members": [{"member": "bare α-Al₂O₃(0001)", "note": "1s of N in SiH(NMe2)3, bonded to 2 C and Si, and to Al of the surface; its sort is unchecked against measurements", "r²SCAN": 405.39, "HSE06": 405.49, "PBEsol": 405.5}, {"member": "bare anatase TiO₂(101)", "note": "1s of N in SiH(NMe2)3, bonded to 2 C and Si, and to Ti of the surface; its sort is unchecked against measurements", "r²SCAN": 404.6, "HSE06": 404.71, "PBEsol": 404.68}, {"member": "bare monoclinic ZrO₂(-111)", "note": "1s of N in SiH(NMe2)3, bonded to 2 C and Si, and to Zr of the surface; its sort is unchecked against measurements", "r²SCAN": 402.93, "HSE06": 403.0, "PBEsol": 403.12}, {"member": "bare monoclinic HfO₂(-111)", "note": "1s of N in SiH(NMe2)3, bonded to 2 C and Si, and to Hf of the surface; its sort is unchecked against measurements", "r²SCAN": 403.93, "HSE06": 404.01, "PBEsol": 404.07}], "agreement": {"all methods": {"on_each_member's_sign": {"agree": 4, "disagree": 0}, "on_each_pair's_order": {"agree": 6, "disagree": 0}}, "HSE06 against r²SCAN": {"on_each_member's_sign": {"agree": 4, "disagree": 0}, "on_each_pair's_order": {"agree": 6, "disagree": 0}, "mean_difference": 0.09, "mean_absolute_difference_as_percent_of_the_mean_size": 0.0, "mean_absolute_difference_in_changes_between_members_as_percent_of_their_mean_size": 1.7}, "PBEsol against r²SCAN": {"on_each_member's_sign": {"agree": 4, "disagree": 0}, "on_each_pair's_order": {"agree": 6, "disagree": 0}, "mean_difference": 0.13, "mean_absolute_difference_as_percent_of_the_mean_size": 0.0, "mean_absolute_difference_in_changes_between_members_as_percent_of_their_mean_size": 4.5}}}, {"quantity": "shift from free SiH(NMe2)3's N bonded to 2 C and Si, in eV", "methods_and_checks": ["Plane-wave PAW DFT in VASP 6.6.1, as the difference of total energies with and without a core hole, corrected on a surface for the hole's periodic images. Each functional takes the same structure, which r²SCAN+rVV10 in our DFT code relaxed, mostly from a learned potential's proposal. Each element's binding energies are tied to one measured line, so the functionals' agreement on their size shows little, and it's their changes between members that test them. The runs have a frozen core, and on our test molecules r²SCAN's 2p shifts of Al, Si, P and S were on average 6 to 7% larger than all-electron PySCF's, by up to 0.6 eV, and some metals' were off by as large a share or more. A small shift whose initial- and final-state parts nearly cancel can be off by a larger one. A member with unlike atoms of an element gives the sort that its note names. Unless the quantity names an element, that atom can be of another element from one member to the next, as the one that binds comes first. Outside metals each face has its own zero, its vacuum level, so a change of binding energy between faces includes that of their potentials, and spectra wouldn't show it as it stands. Members can differ in their site and coverage, and their own records have the known errors."], "members": [{"member": "bare α-Al₂O₃(0001)", "note": "1s of N in SiH(NMe2)3, bonded to 2 C and Si, and to Al of the surface; counted from free SiH(NMe2)3's N bonded to 2 C and Si; its sort is unchecked against measurements", "r²SCAN": 1.65, "HSE06": 1.71, "PBEsol": 1.6}, {"member": "bare anatase TiO₂(101)", "note": "1s of N in SiH(NMe2)3, bonded to 2 C and Si, and to Ti of the surface; counted from free SiH(NMe2)3's N bonded to 2 C and Si; its sort is unchecked against measurements", "r²SCAN": 0.85, "HSE06": 0.92, "PBEsol": 0.77}, {"member": "bare monoclinic ZrO₂(-111)", "note": "1s of N in SiH(NMe2)3, bonded to 2 C and Si, and to Zr of the surface; counted from free SiH(NMe2)3's N bonded to 2 C and Si; its sort is unchecked against measurements", "r²SCAN": -0.82, "HSE06": -0.8, "PBEsol": -0.8}, {"member": "bare monoclinic HfO₂(-111)", "note": "1s of N in SiH(NMe2)3, bonded to 2 C and Si, and to Hf of the surface; counted from free SiH(NMe2)3's N bonded to 2 C and Si; its sort is unchecked against measurements", "r²SCAN": 0.18, "HSE06": 0.22, "PBEsol": 0.15}], "agreement": {"all methods": {"on_each_member's_sign": {"agree": 4, "disagree": 0}, "on_each_pair's_order": {"agree": 6, "disagree": 0}}, "HSE06 against r²SCAN": {"on_each_member's_sign": {"agree": 4, "disagree": 0}, "on_each_pair's_order": {"agree": 6, "disagree": 0}, "mean_difference": 0.0475, "mean_absolute_difference_as_percent_of_the_mean_size": 5.4, "mean_absolute_difference_in_changes_between_members_as_percent_of_their_mean_size": 2.1}, "PBEsol against r²SCAN": {"on_each_member's_sign": {"agree": 4, "disagree": 0}, "on_each_pair's_order": {"agree": 6, "disagree": 0}, "mean_difference": -0.035, "mean_absolute_difference_as_percent_of_the_mean_size": 5.1, "mean_absolute_difference_in_changes_between_members_as_percent_of_their_mean_size": 4.0}}}, {"quantity": "C 1s binding energy from the clean face's vacuum level, in eV", "methods_and_checks": ["Plane-wave PAW DFT in VASP 6.6.1, as the difference of total energies with and without a core hole, corrected on a surface for the hole's periodic images. Each functional takes the same structure, which r²SCAN+rVV10 in our DFT code relaxed, mostly from a learned potential's proposal. Each element's binding energies are tied to one measured line, so the functionals' agreement on their size shows little, and it's their changes between members that test them. The runs have a frozen core, and on our test molecules r²SCAN's 2p shifts of Al, Si, P and S were on average 6 to 7% larger than all-electron PySCF's, by up to 0.6 eV, and some metals' were off by as large a share or more. A small shift whose initial- and final-state parts nearly cancel can be off by a larger one. A member with unlike atoms of an element gives the sort that its note names. Unless the quantity names an element, that atom can be of another element from one member to the next, as the one that binds comes first. Outside metals each face has its own zero, its vacuum level, so a change of binding energy between faces includes that of their potentials, and spectra wouldn't show it as it stands. Members can differ in their site and coverage, and their own records have the known errors."], "members": [{"member": "bare α-Al₂O₃(0001)", "note": "1s of C in SiH(NMe2)3, bonded to 3 H and N; its sort is unchecked against measurements", "r²SCAN": 291.49, "HSE06": 291.53, "PBEsol": 291.43}, {"member": "bare anatase TiO₂(101)", "note": "1s of C in SiH(NMe2)3, bonded to 3 H and N; its sort is unchecked against measurements", "r²SCAN": 290.85, "HSE06": 290.91, "PBEsol": 290.78}, {"member": "bare monoclinic ZrO₂(-111)", "note": "1s of C in SiH(NMe2)3, bonded to 3 H and N; its sort is unchecked against measurements", "r²SCAN": 290.56, "HSE06": 290.59, "PBEsol": 290.52}, {"member": "bare monoclinic HfO₂(-111)", "note": "1s of C in SiH(NMe2)3, bonded to 3 H and N; its sort is unchecked against measurements", "r²SCAN": 290.78, "HSE06": 290.83, "PBEsol": 290.74}], "agreement": {"all methods": {"on_each_member's_sign": {"agree": 4, "disagree": 0}, "on_each_pair's_order": {"agree": 5, "disagree": 0, "too_close_to_tell": 1}}, "HSE06 against r²SCAN": {"on_each_member's_sign": {"agree": 4, "disagree": 0}, "on_each_pair's_order": {"agree": 5, "disagree": 0, "too_close_to_tell": 1}, "mean_difference": 0.045, "mean_absolute_difference_as_percent_of_the_mean_size": 0.0, "mean_absolute_difference_in_changes_between_members_as_percent_of_their_mean_size": 3.5}, "PBEsol against r²SCAN": {"on_each_member's_sign": {"agree": 4, "disagree": 0}, "on_each_pair's_order": {"agree": 5, "disagree": 0, "too_close_to_tell": 1}, "mean_difference": -0.0525, "mean_absolute_difference_as_percent_of_the_mean_size": 0.0, "mean_absolute_difference_in_changes_between_members_as_percent_of_their_mean_size": 3.8}}}, {"quantity": "shift from free SiH(NMe2)3's C bonded to 3 H and N, in eV", "methods_and_checks": ["Plane-wave PAW DFT in VASP 6.6.1, as the difference of total energies with and without a core hole, corrected on a surface for the hole's periodic images. Each functional takes the same structure, which r²SCAN+rVV10 in our DFT code relaxed, mostly from a learned potential's proposal. Each element's binding energies are tied to one measured line, so the functionals' agreement on their size shows little, and it's their changes between members that test them. The runs have a frozen core, and on our test molecules r²SCAN's 2p shifts of Al, Si, P and S were on average 6 to 7% larger than all-electron PySCF's, by up to 0.6 eV, and some metals' were off by as large a share or more. A small shift whose initial- and final-state parts nearly cancel can be off by a larger one. A member with unlike atoms of an element gives the sort that its note names. Unless the quantity names an element, that atom can be of another element from one member to the next, as the one that binds comes first. Outside metals each face has its own zero, its vacuum level, so a change of binding energy between faces includes that of their potentials, and spectra wouldn't show it as it stands. Members can differ in their site and coverage, and their own records have the known errors."], "members": [{"member": "bare α-Al₂O₃(0001)", "note": "1s of C in SiH(NMe2)3, bonded to 3 H and N; counted from free SiH(NMe2)3's C bonded to 3 H and N; its sort is unchecked against measurements", "r²SCAN": 0.36, "HSE06": 0.39, "PBEsol": 0.31}, {"member": "bare anatase TiO₂(101)", "note": "1s of C in SiH(NMe2)3, bonded to 3 H and N; counted from free SiH(NMe2)3's C bonded to 3 H and N; its sort is unchecked against measurements", "r²SCAN": -0.28, "HSE06": -0.23, "PBEsol": -0.33}, {"member": "bare monoclinic ZrO₂(-111)", "note": "1s of C in SiH(NMe2)3, bonded to 3 H and N; counted from free SiH(NMe2)3's C bonded to 3 H and N (the one at 291.19 eV in r²SCAN, 1.45 Å from its heavy neighbour); its sort is unchecked against measurements. Of its like atoms that share a line, only the one with the hole gives the shift. They differ in the gas, so a step to another member can include a change of atom.", "r²SCAN": -0.63, "HSE06": -0.61, "PBEsol": -0.65}, {"member": "bare monoclinic HfO₂(-111)", "note": "1s of C in SiH(NMe2)3, bonded to 3 H and N; counted from free SiH(NMe2)3's C bonded to 3 H and N; its sort is unchecked against measurements", "r²SCAN": -0.35, "HSE06": -0.31, "PBEsol": -0.37}], "agreement": {"all methods": {"on_each_member's_sign": {"agree": 4, "disagree": 0}, "on_each_pair's_order": {"agree": 5, "disagree": 0, "too_close_to_tell": 1}}, "HSE06 against r²SCAN": {"on_each_member's_sign": {"agree": 4, "disagree": 0}, "on_each_pair's_order": {"agree": 5, "disagree": 0, "too_close_to_tell": 1}, "mean_difference": 0.035, "mean_absolute_difference_as_percent_of_the_mean_size": 8.6, "mean_absolute_difference_in_changes_between_members_as_percent_of_their_mean_size": 3.3}, "PBEsol against r²SCAN": {"on_each_member's_sign": {"agree": 4, "disagree": 0}, "on_each_pair's_order": {"agree": 5, "disagree": 0, "too_close_to_tell": 1}, "mean_difference": -0.035, "mean_absolute_difference_as_percent_of_the_mean_size": 8.6, "mean_absolute_difference_in_changes_between_members_as_percent_of_their_mean_size": 3.9}}}, {"quantity": "shift from the substrate's own line, of a surface atom that the species has changed, in eV", "methods_and_checks": ["Plane-wave PAW DFT in VASP 6.6.1, as the difference of total energies with and without a core hole, corrected on a surface for the hole's periodic images. Each functional takes the same structure, which r²SCAN+rVV10 in our DFT code relaxed, mostly from a learned potential's proposal. Each element's binding energies are tied to one measured line, so the functionals' agreement on their size shows little, and it's their changes between members that test them. The runs have a frozen core, and on our test molecules r²SCAN's 2p shifts of Al, Si, P and S were on average 6 to 7% larger than all-electron PySCF's, by up to 0.6 eV, and some metals' were off by as large a share or more. A small shift whose initial- and final-state parts nearly cancel can be off by a larger one. A member with unlike atoms of an element gives the sort that its note names. Unless the quantity names an element, that atom can be of another element from one member to the next, as the one that binds comes first. Outside metals each face has its own zero, its vacuum level, so a change of binding energy between faces includes that of their potentials, and spectra wouldn't show it as it stands. Members can differ in their site and coverage, and their own records have the known errors."], "members": [{"member": "bare α-Al₂O₃(0001)", "note": "2p3/2 of surface Al bonded to 3 O, and to N of the species; its sort is unchecked against measurements", "r²SCAN": -0.35, "HSE06": -0.29, "PBEsol": -0.24}, {"member": "bare anatase TiO₂(101)", "note": "2p3/2 of surface Ti bonded to 5 O, and to N of the species; its own record has a doubt; its sort is unchecked against measurements. Its energy was slow to settle, probably as electrons drifted into a level that the hole pulls down, so every functional's value may include some or all of that transfer.", "HSE06": -0.12}, {"member": "bare monoclinic ZrO₂(-111)", "note": "3d5/2 of surface Zr bonded to 6 O, and to N of the species; its own record has a doubt; its sort is unchecked against measurements. Its energy was slow to settle, probably as electrons drifted into a level that the hole pulls down, so every functional's value may include some or all of that transfer.", "HSE06": -0.23, "PBEsol": -0.27}, {"member": "bare monoclinic HfO₂(-111)", "note": "4f7/2 of surface Hf bonded to 6 O, and to N of the species; its sort is unchecked against measurements", "r²SCAN": 0.04, "HSE06": 0.06, "PBEsol": 0.02}]}]}